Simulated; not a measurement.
{"formula": "MnAlGe", "space_group": "Amm2", "property": "relaxed structure and formation energy", "method": {"name": "r²SCAN", "program": "dft", "known_error": "On magnetic metals in our tests, it missed measured formation enthalpies by 0.08 eV per atom and volumes by 2% on average. Its competing phases and elements may have used any of our builds. Put on one zero, their energies agreed within 0.13 meV per atom in nine of ten, but about one magnetic run in fifty ended in another state."}, "notes": ["A learned potential took the relaxation's first steps, and DFT finished it. No distortion of lower symmetry was looked for, except any that an order of spins or orbitals brings, so the crystal may be unstable against one.", "The hull is built from a list of measured and predicted phases of these elements, in the same method. Most of those were relaxed by a learned potential and then loosely by DFT, which in a few left the potential's cell as it was.", "In our tests the cohesive energies of 22 transition metals missed by 0.4 eV per atom on average, and a compound carries its elements' errors in proportion.", "The states at the Fermi level are averaged over about 0.1 eV.", "A label such as Al1 counts that element's sites, in the structure's order.", "The formation energy is relative to antiferromagnetic δ-Mn (lower in r²SCAN than its usual form), fcc Al and diamond Ge.", "r²SCAN can give a metal moments that are too large, or that the real one lacks, and can choose the wrong order."], "structure": {"cell": {"a": 4.275, "b": 5.292, "c": 8.549}, "sites": [["Mn", "4d", 0, 0.2456, 0], ["Al", "2a", 0, 0, 0.2545], ["Al", "2b", 0.5, 0, 0.4899], ["Ge", "2a", 0, 0, 0.7465], ["Ge", "2b", 0.5, 0, 0.0212]], "relaxed_in": "r²SCAN", "before_relaxation": {"source": "a calculated one from the Alexandria database", "space_group": "Amm2", "cell": {"a": 4.264, "b": 5.252, "c": 8.5}, "sites": [["Mn", "4d", 0, 0.247, 0], ["Al", "2a", 0, 0, 0.2535], ["Al", "2b", 0.5, 0, 0.4659], ["Ge", "2a", 0, 0, 0.7474], ["Ge", "2b", 0.5, 0, 0.0399]]}}, "values": {"formation_energy_eV_per_atom": -0.084, "energy_above_hull_meV_per_atom": 132, "cohesive_energy_eV_per_atom": 3.65, "band_gap_eV": 0.0, "states_at_fermi_level_per_eV_per_atom": 0.26, "unenhanced_sommerfeld_coefficient_mJ_per_K2_per_mol_of_atoms": 0.61, "density_g_per_cm3": 5.31, "volume_Å3_per_atom": 16.12, "magnetic_order": "antiferromagnetic", "kind_of_order_is_decided_in_this_method": true, "net_moment_μB_per_formula_unit": 0.0, "dimensions_of_bonding": 3, "is_polar": true, "nearest_neighbours_Å": {"Mn–Al": 2.49, "Mn–Ge": 2.5}, "neighbours": {"Mn": "4 Al (1 at 2.49 and 3 at 2.53 Å), 4 Ge (1 at 2.50, 2 at 2.51 and 1 at 2.53 Å) and 2 Mn at 2.60 and 2.69 Å", "Al1": "4 Mn (2 at 2.49 and 2 at 2.53 Å), 4 Ge (2 at 2.65 and 2 at 2.92 Å) and 2 Al at 2.94 Å", "Al2": "4 Mn at 2.53 Å, 4 Ge (2 at 2.66 and 2 at 3.06 Å) and 2 Al at 2.94 Å", "Ge1": "4 Mn (2 at 2.50 and 2 at 2.53 Å) and 4 Al (2 at 2.65 and 2 at 3.06 Å)", "Ge2": "4 Mn at 2.51 Å and 4 Al (2 at 2.66 and 2 at 2.92 Å)"}, "shortest_distances_of_other_pairs_Å": {"Ge–Ge": 3.18}, "lowest_mixture_of_other_formulas": [{"formula": "MnAl", "space_group": "P4/mmm", "share_of_atoms": 0.667, "formation_energy_eV_per_atom": -0.324, "structure_is_from": "the Materials Project"}, {"formula": "Ge", "share_of_atoms": 0.333}], "energy_above_that_mixture_meV_per_atom": 132}, "measured": ["Measured on MnAlGe (P4/nmm): band gap 0 eV (metallic, no gap).", "Measured on MnAlGe (tetragonal, P4/nmm): density 5.65 g/cm³.", "Measured on MnAlGe (P4/nmm): net moment 0.567 μB/atom (extrapolated to 0 K, by magnetisation measurements, on a single crystal).", "Measured on MnAlGe (Cu2Sb type, P4/nmm): saturation moment per atom 0.567 μB (spontaneous moment).", "Measured on MnAlGe (P4/nmm): volume 15.15 Å³/atom (diffraction)."], "notes_on_the_results": {"notes": ["Another structure of this formula, a measured one (COD 9008318) in space group P4/nmm, lies 112 meV per atom below the crystal. That structure has a formation energy of −0.196 eV per atom and 14.9 Å³ per atom, and is listed with 6 atoms in its primitive cell. On its own mesh of k-points, that structure's gap is zero in r²SCAN.", "Its electrons could fill whole bands, but these overlap the next by at least 1.15 eV."]}, "run_times": {"relaxation_and_ground_state": ["The learned potential PET-OMat, first guess at the structure, which DFT may not use (6 atoms): 11 s on 4 vCPUs (AMD EPYC).", "r²SCAN single point, 15 runs: from 9 s (6 atoms, 504 k-points, light settings) to 31 s (6 atoms, 504 k-points, spin-polarised, light settings) on 4 vCPUs, summing to 4.8 min.", "r²SCAN single point, 15 runs (spin-polarised): from 8 s (12 atoms, 252 k-points, light settings) to 16 s (6 atoms, 1,000 k-points) on 16 vCPUs (AMD EPYC), summing to 2.7 min.", "r²SCAN relaxation, 5 runs (spin-polarised): from 19 s (6 atoms, 420 k-points, 6 steps) to 29 s (12 atoms, 245 k-points, 7 steps) on 16 vCPUs (AMD EPYC), summing to 1.9 min.", "r²SCAN single point with band energies (12 atoms, 500 k-points, bands at 228 k-points, spin-polarised): 40 s on 16 vCPUs (AMD EPYC).", "Together these used 1.7 vCPU-hours."]}}